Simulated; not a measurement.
{"series": "The ions of RhHₙCl, in the gas", "what_changes": "the number of H ligands, n", "about": "These values are gathered from the members' own records, and the series may have further members that aren't given here. A pair of members is compared in the methods that have both. The methods disagree on it if two put it in opposite orders, each by more than any stated margin, and it's otherwise too close to tell if one is within that margin. Signs are counted likewise. A percentage is null where the mean size is within the margin. Agreement between methods doesn't show that they're right.", "quantities": [{"quantity": "the vertical ionisation energy, in eV", "methods_and_checks": ["Single points in PySCF, in a triple-zeta basis with diffuse functions (quadruple zeta for CCSD(T)), on ωB97X-D3(BJ) structures, with a shared spin–orbit shift and, unless the value is vertical, zero-point energy. A member may never have been made. The check that follows covers only the members that are marked as within it. On 24 measured vertical ionisation energies of transition metals' compounds (d⁰ and d¹⁰ halides and oxides, metallocenes and two carbonyls), ωB97M-V is off by a mean of 0.22 eV (2.3%), which passes the limit of 5% that was set beforehand, as do its trends."], "members": [{"member": "RhCl", "ωB97M-V": 9.14, "PBE0-D3(BJ)": 9.0, "r²SCAN-D4": 8.88, "B2GP-PLYP-D3(BJ)": 9.08, "CCSD(T)": 9.07}, {"member": "RhHCl", "ωB97M-V": 9.41, "PBE0-D3(BJ)": 9.27, "r²SCAN-D4": 9.15, "B2GP-PLYP-D3(BJ)": 9.39, "CCSD(T)": 9.33}, {"member": "RhH2Cl", "note": "One start of RhH2Cl rearranged or fell apart, and ended 0.2 eV lower in the search's def2-SVP. The values are for the intact form.", "ωB97M-V": 9.56, "PBE0-D3(BJ)": 9.41, "r²SCAN-D4": 9.28, "B2GP-PLYP-D3(BJ)": 9.51, "CCSD(T)": 9.49}], "agreement": {"margin": 0.05, "all methods": {"on_each_member's_sign": {"agree": 3, "disagree": 0}, "on_each_pair's_order": {"agree": 3, "disagree": 0}}, "PBE0-D3(BJ) against ωB97M-V": {"on_each_member's_sign": {"agree": 3, "disagree": 0}, "on_each_pair's_order": {"agree": 3, "disagree": 0}, "mean_difference": -0.143, "mean_absolute_difference_as_percent_of_the_mean_size": 1.5, "mean_absolute_difference_in_changes_between_members_as_percent_of_their_mean_size": 2.4}, "r²SCAN-D4 against ωB97M-V": {"on_each_member's_sign": {"agree": 3, "disagree": 0}, "on_each_pair's_order": {"agree": 3, "disagree": 0}, "mean_difference": -0.267, "mean_absolute_difference_as_percent_of_the_mean_size": 2.8, "mean_absolute_difference_in_changes_between_members_as_percent_of_their_mean_size": 4.8}, "B2GP-PLYP-D3(BJ) against ωB97M-V": {"on_each_member's_sign": {"agree": 3, "disagree": 0}, "on_each_pair's_order": {"agree": 3, "disagree": 0}, "mean_difference": -0.0433, "mean_absolute_difference_as_percent_of_the_mean_size": 0.5, "mean_absolute_difference_in_changes_between_members_as_percent_of_their_mean_size": 9.5}, "CCSD(T) against ωB97M-V": {"on_each_member's_sign": {"agree": 3, "disagree": 0}, "on_each_pair's_order": {"agree": 3, "disagree": 0}, "mean_difference": -0.0733, "mean_absolute_difference_as_percent_of_the_mean_size": 0.8, "mean_absolute_difference_in_changes_between_members_as_percent_of_their_mean_size": 2.4}}}, {"quantity": "the adiabatic ionisation energy, in eV", "methods_and_checks": ["Single points in PySCF, in a triple-zeta basis with diffuse functions (quadruple zeta for CCSD(T)), on ωB97X-D3(BJ) structures, with a shared spin–orbit shift and, unless the value is vertical, zero-point energy. A member may never have been made. Each ion has the lowest form that any start reached. Other isomers weren't searched for, and may lie lower. The check that follows covers only the members that are marked as within it. On 23 measured adiabatic ionisation energies of transition metals' compounds (small oxides, carbonyls, Cp compounds and three monofluorides), ωB97M-V is off by a mean of 0.22 eV (2.9%), which passes the limit of 5% that was set beforehand, as do its trends."], "members": [{"member": "RhCl", "ωB97M-V": 9.02, "PBE0-D3(BJ)": 8.91, "r²SCAN-D4": 8.78, "B2GP-PLYP-D3(BJ)": 9.05, "CCSD(T)": 8.95}, {"member": "RhHCl", "note": "RhHCl⁺ has 1 stretched or broken Rh–H bond (3.03 Å) and 1 new Cl–H contact at a bonding distance (1.29 Å). So this value isn't comparable with an intact ion's.", "ωB97M-V": 7.86, "PBE0-D3(BJ)": 8.02, "r²SCAN-D4": 8.33, "B2GP-PLYP-D3(BJ)": 7.96, "CCSD(T)": 8.08}, {"member": "RhH2Cl", "note": "RhH2Cl⁺ has 1 new H–H contact at a bonding distance (0.89 Å). So this value isn't comparable with an intact ion's. The methods disagree on the spin of RhH2Cl⁺: the quartet is lower in B2GP-PLYP-D3(BJ), by up to 0.05 eV. The relaxed RhH2Cl⁺ is taken as the doublet in every method. One start of RhH2Cl rearranged or fell apart, and ended 0.2 eV lower in the search's def2-SVP. The values are for the intact form. Its own record has more doubts.", "ωB97M-V": 9.19, "PBE0-D3(BJ)": 9.16, "r²SCAN-D4": 9.24, "B2GP-PLYP-D3(BJ)": 9.38, "CCSD(T)": 9.33}], "agreement": {"margin": 0.05, "all methods": {"on_each_member's_sign": {"agree": 3, "disagree": 0}, "on_each_pair's_order": {"agree": 3, "disagree": 0}}, "PBE0-D3(BJ) against ωB97M-V": {"on_each_member's_sign": {"agree": 3, "disagree": 0}, "on_each_pair's_order": {"agree": 3, "disagree": 0}, "mean_difference": 0.00667, "mean_absolute_difference_as_percent_of_the_mean_size": 1.2, "mean_absolute_difference_in_changes_between_members_as_percent_of_their_mean_size": 20.3}, "r²SCAN-D4 against ωB97M-V": {"on_each_member's_sign": {"agree": 3, "disagree": 0}, "on_each_pair's_order": {"agree": 3, "disagree": 0}, "mean_difference": 0.0933, "mean_absolute_difference_as_percent_of_the_mean_size": 2.9, "mean_absolute_difference_in_changes_between_members_as_percent_of_their_mean_size": 53.4}, "B2GP-PLYP-D3(BJ) against ωB97M-V": {"on_each_member's_sign": {"agree": 3, "disagree": 0}, "on_each_pair's_order": {"agree": 3, "disagree": 0}, "mean_difference": 0.107, "mean_absolute_difference_as_percent_of_the_mean_size": 1.2, "mean_absolute_difference_in_changes_between_members_as_percent_of_their_mean_size": 12.0}, "CCSD(T) against ωB97M-V": {"on_each_member's_sign": {"agree": 3, "disagree": 0}, "on_each_pair's_order": {"agree": 3, "disagree": 0}, "mean_difference": 0.0967, "mean_absolute_difference_as_percent_of_the_mean_size": 1.6, "mean_absolute_difference_in_changes_between_members_as_percent_of_their_mean_size": 21.8}}}, {"quantity": "the adiabatic electron affinity, in eV", "methods_and_checks": ["Single points in PySCF, in a triple-zeta basis with diffuse functions (quadruple zeta for CCSD(T)), on ωB97X-D3(BJ) structures, with a shared spin–orbit shift and, unless the value is vertical, zero-point energy. A member may never have been made. Each ion has the lowest form that any start reached. Other isomers weren't searched for, and may lie lower. The check that follows covers only the members that are marked as within it. On 36 measured adiabatic electron affinities of transition metals' compounds (mostly oxides and carbonyls, with only two halides), ωB97M-V is off by a mean of 0.20 eV (9.8%), which passes the limit of 12% that was set beforehand, as do its trends."], "members": [{"member": "RhCl", "note": "In ωB97M-V, RhCl⁻ is a mixture of spins (⟨S²⟩ is 1.00, against 0.75 for a pure doublet), and no energy is corrected for that.", "ωB97M-V": 1.52, "PBE0-D3(BJ)": 1.5, "r²SCAN-D4": 1.64, "B2GP-PLYP-D3(BJ)": 1.41, "CCSD(T)": 1.58}, {"member": "RhHCl", "ωB97M-V": 2.21, "PBE0-D3(BJ)": 2.18, "r²SCAN-D4": 2.15, "B2GP-PLYP-D3(BJ)": 2.19, "CCSD(T)": 2.2}, {"member": "RhH2Cl", "note": "One start of RhH2Cl rearranged or fell apart, and ended 0.2 eV lower in the search's def2-SVP. The values are for the intact form.", "ωB97M-V": 2.44, "PBE0-D3(BJ)": 2.38, "r²SCAN-D4": 2.33, "B2GP-PLYP-D3(BJ)": 2.38, "CCSD(T)": 2.42}], "agreement": {"margin": 0.05, "all methods": {"on_each_member's_sign": {"agree": 3, "disagree": 0}, "on_each_pair's_order": {"agree": 3, "disagree": 0}}, "PBE0-D3(BJ) against ωB97M-V": {"on_each_member's_sign": {"agree": 3, "disagree": 0}, "on_each_pair's_order": {"agree": 3, "disagree": 0}, "mean_difference": -0.0367, "mean_absolute_difference_as_percent_of_the_mean_size": 1.8, "mean_absolute_difference_in_changes_between_members_as_percent_of_their_mean_size": 4.3}, "r²SCAN-D4 against ωB97M-V": {"on_each_member's_sign": {"agree": 3, "disagree": 0}, "on_each_pair's_order": {"agree": 3, "disagree": 0}, "mean_difference": -0.0167, "mean_absolute_difference_as_percent_of_the_mean_size": 4.7, "mean_absolute_difference_in_changes_between_members_as_percent_of_their_mean_size": 25.0}, "B2GP-PLYP-D3(BJ) against ωB97M-V": {"on_each_member's_sign": {"agree": 3, "disagree": 0}, "on_each_pair's_order": {"agree": 3, "disagree": 0}, "mean_difference": -0.0633, "mean_absolute_difference_as_percent_of_the_mean_size": 3.1, "mean_absolute_difference_in_changes_between_members_as_percent_of_their_mean_size": 9.8}, "CCSD(T) against ωB97M-V": {"on_each_member's_sign": {"agree": 3, "disagree": 0}, "on_each_pair's_order": {"agree": 3, "disagree": 0}, "mean_difference": 0.01, "mean_absolute_difference_as_percent_of_the_mean_size": 1.5, "mean_absolute_difference_in_changes_between_members_as_percent_of_their_mean_size": 8.7}}}, {"quantity": "the peak of the total cross section for ionisation by electrons, in Å²", "methods_and_checks": ["The binary-encounter-Bethe (BEB) model, on PySCF's Hartree–Fock orbitals with its threshold moved to DFT's ionisation energy, or on G₀W₀'s levels from ωB97X-D3(BJ). Both have core potentials beyond Ne. On 1 measured peak cross section of a transition metal's compound, BEB on Hartree–Fock's levels is off by 0.30 Å² (2.0%), but that is too few to judge."], "members": [{"member": "RhCl", "BEB on Hartree–Fock's levels": 9.35, "BEB on G₀W₀'s levels": 10.6}, {"member": "RhHCl", "BEB on Hartree–Fock's levels": 9.29, "BEB on G₀W₀'s levels": 10.7}, {"member": "RhH2Cl", "note": "One start of RhH2Cl rearranged or fell apart, and ended 0.2 eV lower in the search's def2-SVP. The values are for the intact form.", "BEB on Hartree–Fock's levels": 9.73, "BEB on G₀W₀'s levels": 10.9}], "agreement": {"BEB on G₀W₀'s levels against BEB on Hartree–Fock's levels": {"on_each_member's_sign": {"agree": 3, "disagree": 0}, "on_each_pair's_order": {"agree": 2, "disagree": 1}, "mean_difference": 1.28, "mean_absolute_difference_as_percent_of_the_mean_size": 13.5, "mean_absolute_difference_in_changes_between_members_as_percent_of_their_mean_size": 54.5}}}, {"quantity": "the mean static electronic polarisability, in Å³", "methods_and_checks": ["ωB97M-V without its VV10 term, in PySCF, with all electrons in x2c-TZVPPall and diffuse functions. The polarisability is the electronic part alone, from the dipole in small static fields. The check that follows covers only the members that are marked as within it. On 16 measured polarisabilities (of hydrides, halides, three metallocenes and OsO4), ωB97M-V is off by a mean of 0.31 Å³ (3.6%), which passes the limit of 6% that was set beforehand, as do its trends."], "members": [{"member": "RhCl", "ωB97M-V": 7.9}, {"member": "RhHCl", "ωB97M-V": 7.48}, {"member": "RhH2Cl", "note": "One start of RhH2Cl rearranged or fell apart, and ended 0.2 eV lower in the search's def2-SVP. The values are for the intact form.", "ωB97M-V": 7.58}]}]}